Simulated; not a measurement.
{"formula": "SrRh2P2", "space_group": "I4/mmm", "property": "surface energy and work function", "of": {"face": "(1 0 1)", "termination": "half a plane of Sr, with Rh at 0.93 Å beneath it as cut"}, "method": {"name": "r²SCAN on a slab", "program": "dft"}, "notes": ["Those differ slightly, which adds to the error of any difference between the runs, and can by itself fail a check.", "The cut leaves half of one plane on each side, and a face that ends in a whole plane can have very different values.", "The cut breaks 16.2 Sr–P (3.26 Å), 8.1 Rh–P (2.35 Å) and 8.1 Rh–Rh (2.78 Å) bonds per nm², for the two new faces together.", "The slab is bare and stoichiometric. A learned potential (PET-OMat) chose its cut and starting positions, from which r²SCAN relaxed it.", "The remaining notes are on the crystal's structure and ground state.", "A real form can lie above another if it is made at high pressure or temperature. DFT can also misrank two forms, as r²SCAN puts rutile above anatase, and hcp Co above bcc."], "caution": "Some of these results are doubtful; see the notes after them.", "values": {"surface_energy_J_per_m2": null, "work_function_eV": null}, "structure": {"cell": {"a": 3.927, "c": 11.966}, "sites": [["Sr", "2a", 0, 0, 0], ["Rh", "4d", 0, 0.5, 0.25], ["P", "4e", 0, 0, 0.3574]], "relaxed_in": "r²SCAN", "starting_structure": "a calculated one from the Materials Project", "slab": {"atoms": 40, "thickness_A": 14.9, "surface_cell": {"a": 6.6, "b": 7.85, "gamma": 72.7}}}, "ground_state": {"method": "r²SCAN", "program": "dft", "energy_above_hull_meV_per_atom": 50, "magnetic_order": "none"}, "notes_on_the_results": {"notes": ["More than 3.5 Å below the face, neighbouring atoms move 0.5 Å against each other as the slab relaxes, so it may no longer be a piece of this crystal. So its figures are unreliable, and none is given as a value.", "The remaining notes are on the crystal's structure and ground state.", "The crystal lies 50 meV per atom above another structure of this formula, one built by analogy with a form of SrIr₂P₂, in space group P3_221."], "on_the_method": {"known_error": "None applies, since it gives no value."}}, "run_times": {"this_property": ["The learned potential PET-OMat, first guess at the structure, which DFT may not use (5 atoms): 7 s on 4 vCPUs (Intel Xeon).", "The learned potential PET-OMat, screening and relaxations of candidate slabs, 3 runs (at most 112 atoms): from 36 s (1 face) to 3.2 min (12 faces) on 16 vCPUs (AMD EPYC), summing to 4.5 min.", "r²SCAN relaxation in a fixed cell, 5 runs (cell with vacuum): from 18 s (15 atoms, 100 k-points, 4 steps) to 82 s (30 atoms, 50 k-points, 4 steps) on 16 vCPUs (AMD EPYC), summing to 4.1 min.", "r²SCAN single point, 4 runs: from 37 s (5 atoms, 2,156 k-points) to 72 s (5 atoms, 2,268 k-points) on 4 vCPUs (AMD EPYC), summing to 3.9 min.", "r²SCAN single point, 5 runs: from 25 s (10 atoms, 1,100 k-points) to 92 s (40 atoms, 63 k-points, cell with vacuum) on 16 vCPUs (AMD EPYC), summing to 4.8 min.", "r²SCAN single point (30 atoms, 100 k-points, cell with vacuum): 91 s on 16 vCPUs (AMD EPYC).", "Together these used 4.2 vCPU-hours.", "These runs were for 5 cuts of its faces together."]}}